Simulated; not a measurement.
{"what": "The passage of one Na atom through monolayer h-BN with a single B vacancy whose 3 rim atoms are replaced by O.", "series": ["Metals through monolayer h-BN with a single B vacancy whose 3 rim atoms are replaced by O (the metal changes)", "Na through openings in monolayer h-BN (the opening changes)"], "method": "Plane-wave PAW DFT in our DFT code, with a smooth cutoff about 540 eV, Gaussian smearing of 0.01 eV, a dipole correction and a search for lower electronic states at each minimum and top. Structures, and every value that names no other method, are from r²SCAN+rVV10 on Γ alone, at its own lattice constant. The values of HSE06+rVV10, rev-vdW-DF2, RPBE are single points at those structures, and not their own minima or saddles. HSE06's rVV10 has our DFT code's own fitted damping. RPBE has no dispersion. The periodic cell is neutral, with one guest, and the sheet free-standing, with no substrate, metal film or field. Energies are static, with no zero-point or thermal terms, and with collinear spin and no spin–orbit coupling.", "search": "The learned potential PET-MAD-S 1.6 proposed the structures: it dropped the atom on up to ten spots of each face (or of one, where they're alike) and put it at 16 random places in the sheet, all within 2.3 Å of the defect's middle, and relaxed 14 ways through, of which 1 had its minima relaxed in DFT. The minima and tops given here were then relaxed in r²SCAN+rVV10, with every atom free and the cell fixed, the tops by a climbing elastic band. The atom was also dropped into the widest channel in r²SCAN+rVV10 itself. The path is the lowest over all those hops, which may be joined through copies by symmetry. Hops that looked far lower than the highest weren't climbed. No path was tried on which the atom stays behind in place of one of the sheet's, so a lower route may exist.", "lab_check": "The barriers are unchecked, as we found no measured one for a metal's passage through a known opening. Against related measurements, mostly on supported sheets or bulk crystals, r²SCAN+rVV10 missed two of our marks. Taking a top under the free atom's energy plus 0.3 eV as passable, it gave 4 of 5 reported outcomes (3 of them inferred with DFT's help), but not the only one that was blocked, Au at bilayer silica. For K on graphene it gave a binding 46% (0.46 eV) stronger, and a height just over 7% lower, than those on graphite, against marks of 25% and 7%. It met our marks on 6 bond lengths in graphene's holes (1.2% off on average; 4 are EXAFS fits of N-doped carbon powders) and on adatoms' sites and magnetism (5 of 6 right, but not Co's site).", "known_errors": "The search can miss a lower path or minimum. A second one, with other random starts and twice the effort, moved 5 of 58 random cases' barriers by over 0.1 eV: one down by 0.4 eV (53%), and four up by 8 to 14%. Another learned potential led DFT to a barrier over 0.1 eV lower in 2 of 27 (by 4 to 5%), and to such a deeper minimum in 1 of 28 (by 7% of its binding). Cells about twice as large moved 10 barriers by 0.05 eV on average (1.5% of their mean, but 45% of the smallest), and their binding energies by up to 7%, though the cases that depend most on the k-mesh weren't among them. In 4 cases VASP, on the same structures, differed by up to 0.02 eV in the barrier (at most 8%) and up to 0.13 eV in the binding energy (29% of that one).", "definitions": "A minimum counts if the guest has pulled none of the sheet's atoms from its place and lies within 3.1 Å of the defect's axis, or else only where no other was found. A landing is the lowest such one that an atom dropped from that side relaxed into, which can lie within the sheet, or at which the proposed paths stopped at over 0.5 Å from the middle on that side, if the way from there has the same top. A barrier is the path's top over that landing, so it leaves out the energy to get away again afterwards. The binding energy is the free atom's and the empty sheet's, less that of the deepest minimum that counts, which needn't lie on the path. A height is over the sheet's middle plane, as that lies about the atom. The solid metal is bcc Na.", "empty_sheet": {"cell": "O3B35N33", "unstrained_lattice_constant_A": 2.499, "faces_are_alike": true, "widest_straight_channel_radius_to_the_nuclei_A": 1.54, "buckling_A": 0.01, "cell_moment_muB": {"r²SCAN+rVV10": 0.0, "HSE06+rVV10": 0.0, "rev-vdW-DF2": 0.0, "RPBE": 0.0}, "highest_filled_and_lowest_empty_level_from_the_upper_vacuum_eV": {"r²SCAN+rVV10": [-6.14, -0.83], "HSE06+rVV10": [-6.69, -1.02]}, "about": "This is the lowest form that was found from starts near the plain cut. One whose atoms have hopped to other sites could be lower.", "largest_move_as_the_opening_relaxed_A": 0.1}, "free_atom_moment_muB": {"r²SCAN+rVV10": 1.0, "HSE06+rVV10": 1.0, "rev-vdW-DF2": 1.0, "RPBE": 1.0}, "energies": {"barrier_from_above_eV": {"r²SCAN+rVV10": 3.32, "HSE06+rVV10": 3.44, "rev-vdW-DF2": 3.41, "RPBE": 3.4}, "binding_energy_eV": {"r²SCAN+rVV10": 0.47, "HSE06+rVV10": 0.41, "rev-vdW-DF2": 0.41, "RPBE": 0.06}, "top_over_the_free_atom_eV": {"r²SCAN+rVV10": 2.86, "HSE06+rVV10": 3.03, "rev-vdW-DF2": 3.0, "RPBE": 3.33}, "deepest_minimum_over_the_solid_metal_eV": {"r²SCAN+rVV10": 0.67}, "top_over_the_solid_metal_eV": {"r²SCAN+rVV10": 3.99}, "deepest_minimum_over_an_adatom_on_the_perfect_sheet_eV": {"r²SCAN+rVV10": -0.33, "HSE06+rVV10": -0.27, "rev-vdW-DF2": -0.26, "RPBE": -0.09}, "top_over_an_adatom_on_the_perfect_sheet_eV": {"r²SCAN+rVV10": 3.0, "HSE06+rVV10": 3.17, "rev-vdW-DF2": 3.15, "RPBE": 3.31}}, "agreement": {"barrier_from_above": "The 4 functionals span 0.12 eV (4% of r²SCAN+rVV10's value), and agree on the sign.", "binding_energy": "The 4 functionals span 0.41 eV (87% of r²SCAN+rVV10's value), and agree on the sign.", "top_over_the_free_atom": "The 4 functionals span 0.47 eV (16% of r²SCAN+rVV10's value), and agree on the sign."}, "rates": {"about": "log₁₀ of the passages a second of an atom at the upper landing, by Arrhenius's law with an assumed, and not calculated, attempt frequency of 10¹³ per second. It leaves out getting away on the far side, and the atom's leaving by easier ways.", "at_100_C": {"r²SCAN+rVV10": -31.8, "HSE06+rVV10": -33.5, "rev-vdW-DF2": -33.1, "RPBE": -32.9, "spread_in_decades": 1.6}, "at_400_C": {"r²SCAN+rVV10": -11.9, "HSE06+rVV10": -12.8, "rev-vdW-DF2": -12.5, "RPBE": -12.5, "spread_in_decades": 0.9}}, "landing_from_above": {"height_A": 1.96, "nearest_neighbours_A": {"O": [2.44, 2.45, 2.45]}, "guest_hirshfeld_moment_muB": 0.66, "guest_bader_charge_e": 0.24, "largest_move_of_a_sheet_atom_A": 0.15, "cell_moment_muB": {"r²SCAN+rVV10": 1.0, "HSE06+rVV10": 1.0, "rev-vdW-DF2": 1.0, "RPBE": 1.0}, "highest_filled_and_lowest_empty_level_from_the_upper_vacuum_eV": {"r²SCAN+rVV10": [-2.56, -1.8], "HSE06+rVV10": [-2.67, -1.82]}}, "top_of_the_path": {"height_A": -0.0, "nearest_neighbours_A": {"O": [1.94, 1.95, 1.97], "B": [2.26, 2.46, 2.51, 2.65]}, "guest_hirshfeld_moment_muB": 0.11, "guest_bader_charge_e": 0.84, "largest_move_of_a_sheet_atom_A": 1.09, "cell_moment_muB": {"r²SCAN+rVV10": 1.0, "HSE06+rVV10": 1.0, "rev-vdW-DF2": 1.0, "RPBE": 1.0}, "highest_filled_and_lowest_empty_level_from_the_upper_vacuum_eV": {"r²SCAN+rVV10": [-2.46, -1.08], "HSE06+rVV10": [-2.78, -1.2]}, "energy_of_bending_the_sheet_alone_eV": 2.77}, "path": {"about": "From above to below, in r²SCAN+rVV10. Energies count from the landing from above, and the images' include the smearing's entropy.", "steps": [{"minimum_eV": 0.0, "height_A": 1.96, "nearest_neighbours_A": {"O": [2.44, 2.45, 2.45]}}, {"hop": "climbed", "top_eV": 3.32, "images_height_A": [1.96, 1.86, 1.2, -0.0, -0.91, -1.6, -1.9, -1.96], "images_eV": [0.0, 0.13, 1.31, 3.32, 2.33, 0.48, 0.07, 0.0], "images_cell_moment_muB": [1.0, 1.0, 1.0, 1.0, 1.0, 1.0, 1.0, 1.0]}, {"minimum_eV": 0.0, "height_A": -1.96, "nearest_neighbours_A": {"O": [2.44, 2.45, 2.45]}}], "crosses_this_far_from_the_axis_A": 0.2}, "structures": {"about": "Cartesian positions in Å, from r²SCAN+rVV10, of the guest and of 24 of the sheet's atoms about its way.", "cell": [[14.996, 0.0, 0.0], [-7.498, 12.987, 0.0], [0.0, 0.0, 14.0]], "empty": ["O 1.34 -0.77 0.00", "B -1.22 2.17 0.00", "O 0.00 1.54 0.00", "N -1.25 3.62 0.00", "B 1.27 -2.14 0.00", "N 2.51 -2.89 0.00", "B 2.49 -0.03 0.00", "N 3.76 -0.73 0.00", "B 1.22 2.17 0.00", "N 2.46 1.42 0.00", "B 0.00 4.34 0.00", "N 1.25 3.62 0.00", "B 3.76 -2.17 0.00", "B 3.72 2.15 0.00", "N -3.76 -0.73 0.00", "B -3.76 -2.17 0.00", "N -2.51 -2.89 0.00", "B -2.49 -0.03 0.00", "O -1.34 -0.77 0.00", "B -3.72 2.15 0.00", "N -2.46 1.42 0.00", "B 0.00 -4.30 0.00", "B -1.27 -2.14 0.00", "N 0.00 -2.84 0.00"], "landing_from_above": ["Na 0.00 0.00 2.04", "O 1.34 -0.77 0.14", "B -1.23 2.18 0.06", "O 0.00 1.55 0.14", "N -1.25 3.62 -0.01", "B 1.28 -2.15 0.06", "N 2.51 -2.89 -0.01", "B 2.50 -0.03 0.06", "N 3.76 -0.73 -0.01", "B 1.23 2.18 0.06", "N 2.46 1.42 0.05", "B 0.00 4.34 -0.01", "N 1.25 3.62 -0.01", "B 3.76 -2.17 -0.01", "B 3.73 2.15 0.02", "N -3.76 -0.73 0.00", "B -3.76 -2.17 -0.01", "N -2.51 -2.89 0.00", "B -2.50 -0.03 0.06", "O -1.34 -0.77 0.15", "B -3.73 2.15 0.02", "N -2.46 1.42 0.05", "B 0.00 -4.30 0.02", "B -1.28 -2.15 0.06", "N 0.00 -2.84 0.05"], "top_of_the_path": ["Na 0.14 -0.18 0.06", "O 1.58 -0.92 -1.06", "B -1.24 2.24 0.39", "O 0.03 1.70 0.48", "N -1.26 3.64 0.17", "B 1.36 -2.08 -0.09", "N 2.55 -2.91 -0.07", "B 2.54 -0.10 -0.45", "N 3.80 -0.74 -0.19", "B 1.25 2.22 0.04", "N 2.42 1.39 -0.23", "B 0.00 4.35 0.02", "N 1.26 3.64 -0.07", "B 3.79 -2.19 -0.14", "B 3.71 2.13 -0.18", "N -3.80 -0.73 0.28", "B -3.78 -2.18 0.17", "N -2.54 -2.92 0.15", "B -2.57 -0.06 0.54", "O -1.51 -0.90 0.81", "B -3.73 2.15 0.28", "N -2.46 1.41 0.45", "B 0.00 -4.26 -0.06", "B -1.31 -2.21 0.32", "N -0.02 -2.78 0.00"]}, "run_times": ["relaxation with r²SCAN+rVV10 in our DFT code (2 atoms): 4 s on 8 vCPUs (AMD EPYC).", "starting structures, relaxed by the learned potential PET-MAD-S 1.6 (71 atoms): 59 s on 4 vCPUs (AMD EPYC).", "r²SCAN+rVV10 relaxations in our DFT code, with searches for lower electronic states, 7 runs (71 to 72 atoms): 30 to 145 s each on 16 vCPUs (AMD EPYC, Intel Xeon).", "a search for resting places and paths, by the learned potential PET-MAD-S 1.6 (72 atoms): 426 s on 8 vCPUs (AMD EPYC).", "r²SCAN+rVV10 climbing elastic band in our DFT code, with a search for lower electronic states at its top (72 atoms): 642 s on 16 vCPUs (AMD EPYC).", "single points in our DFT code, with searches for lower electronic states, by r²SCAN+rVV10, rev-vdW-DF2, RPBE, 4 runs (1 to 72 atoms): 58 to 160 s each on 16 vCPUs (AMD EPYC).", "HSE06+rVV10 single point in our DFT code, started from r²SCAN+rVV10's, with searches for lower electronic states, 4 runs (1 to 72 atoms): 13 to 20 s each on one H200.", "single points in our DFT code, with searches for lower electronic states, by r²SCAN+rVV10 (71 atoms): 29 s on 16 vCPUs (AMD EPYC).", "r²SCAN+rVV10 relaxation of the solid metal in our DFT code (1 atoms): 17 s on 8 vCPUs (AMD EPYC)."]}